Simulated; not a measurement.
{"formula": "Zr2Ga", "space_group": "I4/mcm", "property": "relaxed structure and ground state", "method": {"name": "r²SCANh", "program": "dft", "in_general": "The crystal is relaxed with density functional theory in a plane-wave PAW code, using r²SCANh, a hybrid of r²SCAN with a tenth of exact exchange, with spin. DFT starts from a learned potential's guess (PET-MAD or PET-OMat) where that lies near the starting structure, and from the starting structure too where the guess goes far. A few collinear magnetic orders are tried wherever a moment survives, and the relaxation keeps the starting symmetry unless such an order lowers it. All this is at 0 K, for perfectly ordered crystals, without zero-point energy, spin–orbit coupling, a Hubbard U or long-range dispersion forces. Here r²SCAN relaxes each crystal first and searches its magnetic orders. r²SCANh then relaxes it again on a coarser k-mesh, and its energy is corrected to the usual mesh by the change that r²SCAN shows between the two. That leaves an error of about 2 meV per atom in an insulator, and up to 20 in a metal. Where both functionals give a crystal no moments and a gap of over 0.15 eV, and r²SCAN shows that the coarser mesh displaces its structure, that is corrected in the same way."}, "notes": ["r²SCANh began from r²SCAN's result, and ran on a coarser k-mesh. Its energy is corrected to the usual mesh by the change that r²SCAN shows between the two, which in a metal leaves it uncertain by 5 to 20 meV per atom."], "structure": {"cell": {"a": 6.702, "c": 5.434}, "sites": [["Zr", "8h", 0.1542, 0.6542, 0], ["Ga", "4a", 0, 0, 0.25]], "relaxed_in": "r²SCANh", "starting_structure": "a measured one from the Crystallography Open Database", "before_relaxation": {"space_group": "I4/mcm", "cell": {"a": 6.708, "c": 5.437}, "sites": [["Zr", "8h", 0.1543, 0.6543, 0], ["Ga", "4a", 0, 0, 0.25]]}}, "values": {"volume_Å3_per_atom": 20.34, "density_g_per_cm3": 6.86, "formation_energy_eV_per_atom": -0.545, "band_gap_eV": 0.0, "magnetic_order": "none"}, "measured": ["Measured at an unlisted temperature: a = 6.708 Å and c = 5.437 Å (Havinga et al., Journal of the Less-Common Metals 27, 169, 1972; COD 1524521). The relaxed volume is 0.2% smaller. In the measured cell, the relaxed fractional coordinates put every atom within 0.01 Å of its measured place."], "notes_on_the_results": {"notes": ["Relaxed Zr₂Ga: space group I4/mcm, 6 atoms in the primitive cell, 20.34 Å³ per atom, 6.86 g/cm³", "Neighbours: Zr has 4 Ga at 2.88 Å and 11 Zr at 2.92 to 3.59 Å. Ga has 2 Ga at 2.72 Å and 8 Zr at 2.88 Å.", "Formation energy: −0.545 eV per atom, from ω-Zr (space group P6/mmm; r²SCANh puts this form 13 meV per atom lower than hcp Zr) and α-Ga (space group Cmce).", "Magnetism: no moments. No lower state with moments came from a search in r²SCAN.", "r²SCAN had relaxed the crystal to 20.35 Å³ per atom.", "Band gap (r²SCANh): none, so it is a metal."]}, "run_times": {"this_calculation": ["r²SCAN single point, 13 runs: from 3 s (6 atoms, 256 k-points, light settings) to 25 s (6 atoms, 256 k-points, spin-polarised, light settings) on 4 vCPUs, summing to 2.1 min.", "r²SCAN relaxation (6 atoms, 7×7×7 k-mesh, 7 steps): 12 s on 4 vCPUs (AMD EPYC).", "r²SCAN relaxation (6 atoms, 9×9×9 k-mesh, 4 steps): 7 s on 16 vCPUs (AMD EPYC).", "r²SCANh relaxation (6 atoms, 5×5×5 k-mesh, 4 steps): 89 s on 16 vCPUs (AMD EPYC).", "Together these used 35 vCPU-minutes."]}}